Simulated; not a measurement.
{"defect": "a dangling bond on Ge, backed by three Ge", "passivant": "F", "place": "1.0 Å into the Ge from interface 2, Ge(001) under SiO₂", "stack": "SiO₂ on Ge(001)", "series": ["one dangling bond's passivants (at H99, a dangling bond on Ge, backed by three Ge) in a stack of SiO₂ on Ge(001), by the passivant", "F on the dangling bonds in a stack of SiO₂ on Ge(001)"], "model": "The clean cell has 201 atoms and is 11.4 × 11.4 Å in the plane. It repeats 17 Å of Ge and 12 Å of amorphous SiO₂, with no vacuum. In the plane the Ge has r²SCAN's lattice constant (a = 5.677 Å). The film is one small, fully bonded network of about 2.2 g/cm³, which stands in for the glass. The channel's atoms with one, two and three bonds to O number 2, 5 and 0 at interface 1, and 2, 6 and 0 at interface 2. The cell is one of 48 networks that were annealed by switching bonds under a model of springs, with four H atoms on chosen sorts of site. The learned potential PET-MAD relaxed the lowest, and r²SCAN chose among eight for a low energy, a clean gap, a small field in the channel and a usual density. The cell was aged until 47 anneals and pushes with PET-MAD proposed nothing that r²SCAN put 0.01 eV lower. r²SCAN then relaxed its atoms and its period. A real interface has many local structures, and this is only one.", "method": "Plane-wave PAW DFT in our DFT code, with waves that fade out about a cutoff of 510 eV and end at 561, the one k-point (¼, ¼, ¼) and 0.01 eV of Gaussian smearing. The meta-GGA r²SCAN and the screened hybrid HSE06 each relaxed all the atoms, at a fixed lattice. The learned potential PET-MAD, which knows no charge, relaxed 10 starts of the bare defect and 40 with the passivant, and proposed their forms. Rough neutral single points, and then the relaxed states' orbitals, suggested which charges could be stable with the Fermi level between about -1.6 and 2.5 eV on HSE06's scale below. No charge past ±4 was tried, nor past ±2 in a cell that differs from the clean one only by an O atom or an added H. r²SCAN relaxed the likeliest forms, and any that were built by rule, with the charge +1, 0 or −1 when bare and 0 with the passivant. In each charge that the passivated one held, it also relaxed any new form among the lowest two that another learned potential found from those forms and 32 or more distortions. For the passivated defect that search had two rounds, whose starts and forms are counted together, repeats included. The second had more and other distortions, and handed up to twice as many forms to r²SCAN. HSE06 relaxed the lowest of them, and further starts. Each charge's lowest state was then solved again with a free spin and a search for lower electronic states. A charge counts only if it stays at the defect, and its periodic images are removed by this study's own solution of Komsa and Pasquarello's model for layered dielectrics. The single points are only of the charges that HSE06 holds. So small a cell can't show a shallow level. A layer's band edges are calculated apart, in the same functional on a k-mesh, and lined up by the potential at its inner atoms. They are the bulk material's, and lack a thin layer's confinement, though a monolayer's are those of the lone sheet. A crystal's have r²SCAN's shift from spin–orbit coupling, which nothing else has, and a glass's lie in the tails of its bands. No energy has vibrations or temperature.", "known_errors": "Against 10 measured activation energies of H₂'s reaction with dangling bonds and of the H's loss, with zero-point terms, HSE06 was 0.35 eV off on average (16% of their size). That missed our marks, but beat predicting no change between like cases. The others' mean misses were: HISS 0.36 eV (17%), r²SCAN 0.39 eV (18%). At the Si and Ge of a channel, its barriers counted from H₂ in the gas were on average 0.33 eV too low (21%), and its energies to free an H atom 0.48 eV too high (18%). Some of the measured barriers count from H₂ dissolved in the oxide, which could move that first error by 0.1 eV (6%) either way. Those are all in Si, SiGe, SiC or SiO₂, and no other material's, passivant's or step's energy was checked. r²SCAN's anharmonic X–H stretches were on average 2.6% from 12 measured ones, some of them on free surfaces. That failed our check, as it did no better between like cases than predicting no change. Against 10 measured levels of dangling bonds at Si and SiC under SiO₂, HSE06 was 0.58 eV off on average (28% of the gap). That failed our check, as it did no better between like cases than predicting no change. On Si its +1/0 levels were on average 0.31 eV too low (28%), and its 0/−1 levels 0.13 eV too high (12%). On SiC those of a C adatom over a second-layer C, which may not be the measured centre, were 2.01 eV too high (62%). Against 46 measured levels of main-group defects in bulk crystals, placed in the middle of such stacks' channels, HSE06 gave a value for 43, and was 0.13 eV off on average (7% of the gap). That missed our marks, but beat predicting no change between like cases. Against 24 measured levels of transition metals placed likewise, HSE06 was 0.18 eV off on average (13% of the gap). That passed our check. Against 9 measured levels in insulators, which are less surely assigned, HSE06 gave a value for 7, and was 0.54 eV off on average (8% of the insulator's calculated gap), mostly too low. That missed our marks, but beat predicting no change between like cases. Against 36 measured valence offsets at insulators, HSE06 was 0.73 eV off on average (36% of their size), mostly too low. That missed our marks, but beat predicting no change between like cases. HSE06's isotropic hyperfine couplings were a median of 22% from 9 measured ones. That missed our marks, but beat predicting no change between like cases. A 4×4 k-mesh moved r²SCAN's formation energies of seven defects by up to 0.03 eV (about 1%) in a stack on Si that is 12 Å wide, and a Si vacancy's by 0.18 eV (about 5%) in one of 11 Å. The search for forms had one round unless the method says two, and it can miss a lower one, above all in a glass. After one round, a harder search put some charge over 0.1 eV lower in r²SCAN in 18 of 70 random defects, by 0.55 eV on average (19% of those formation energies) and up to 1.3. After two, a third round did so in 8 of 50 others, by 0.47 eV on average (23% of those formation energies) and up to 1.0. A state with fewer than two unpaired electrons had our DFT code's light search for lower electronic states, and its standard one lowered none of 180 such states. In 139 defects, VASP's r²SCAN levels on the same structures differed by 0.02 eV on average (0.8% of the first layer's HSE06 gap). In 73 cases drawn at random, a wider search from another seed found a passivated form over 0.1 eV lower in r²SCAN for 21, by up to 3.44 eV (74% of its binding energy). In 69 cases, VASP's r²SCAN binding energy on the same structures differed by 0.03 eV on average (0.5%).", "notes": ["The stack was built round an H atom at this site, so a larger passivant may have less room than one that was there as the insulator grew.", "In each charge the search preferred forms in which the passivant stays as a cap on that atom. One with other bonds can be lower.", "The lone interstitial: In HSE06's charge +1 it brings the new bonds Ge49–F202 and Ge58–F202. In HSE06's charge −1 it makes no bond.", "Bare: At a level outside the gap of Ge, one of the two charges would in time give its carrier to those bands. It stays at the defect here, since this thin cell's gap is wider or its own atoms hold it.", "With the passivant: No other charge was run, as no form had an orbital at the defect that could take one in that range. This cell can't show a shallow level."], "conventions": "Edges, levels and orbitals count from each functional's own valence edge of Ge, where that layer comes nearest to the bare defect, though a lone interstitial inside that layer counts from the edge at its own place. A built-in field makes that edge vary with depth, which moves any energy that changes the charge. A binding energy is what it takes to remove the passivant, and a reaction energy is negative where passivation gives energy off. An energy at an edge or at mid-gap has the Fermi level there in Ge, and each defect in its lowest held charge. Atoms keep their numbers in the clean stack, added ones follow those, and z runs across the layers. Each near atom is at its periodic image nearest the defect, so a bond may cross the cell's edge. An IAO charge is an atom's charge in our DFT code's intrinsic atomic orbitals.", "band_edges_eV": {"HSE06": {"Ge": {"valence": 0.0, "conduction": 0.67}, "amorphous SiO₂": {"valence": -3.76, "conduction": 3.71}}, "HISS": {"Ge": {"valence": 0.0, "conduction": 0.93}, "amorphous SiO₂": {"valence": -4.27, "conduction": 4.27}}, "TASK": {"Ge": {"valence": 0.0, "conduction": 0.73}, "amorphous SiO₂": {"valence": -3.4, "conduction": 5.09}}, "r²SCAN": {"Ge": {"valence": 0.0, "conduction": 0.26}, "amorphous SiO₂": {"valence": -3.08, "conduction": 3.28}}, "G₀W₀ from HSE06, in the bulk crystal, on HSE06's scale, with no like correction to the defect's levels": {"known_error": "G₀W₀'s edges aren't shown to be better than the hybrids'.", "Ge": {"valence": -0.51, "conduction": 0.27}}}, "binding_energy_eV": {"against a free F atom": {"with both in charge 0": {"HSE06": 4.38, "HISS": 4.48, "r²SCAN": 4.51}, "at the valence edge": {"HSE06": 4.3, "HISS": 4.48, "r²SCAN": 4.25}, "at mid-gap": {"HSE06": 3.97, "HISS": 4.21, "r²SCAN": 4.12}, "at the conduction edge": {"HSE06": 3.64, "HISS": 3.74, "r²SCAN": 3.99}}, "against interstitial F, as found at one place 7.1 Å into the Ge": {"at the valence edge, where HSE06 gives that the charge +1": {"HSE06": 1.75, "r²SCAN": 1.53}, "at mid-gap, where HSE06 gives that the charge −1": {"HSE06": 1.41, "r²SCAN": 1.27}, "at the conduction edge, where HSE06 gives that the charge −1": {"HSE06": 0.75, "r²SCAN": 1.01}}}, "reaction_energy_at_mid-gap_eV": {"exchanging atoms with F₂ molecules": {"HSE06": -3.2, "HISS": -3.56, "r²SCAN": -3.26}, "from HF, giving off 1/2 H₂": {"HSE06": -0.29, "HISS": -0.52, "r²SCAN": -0.45}}, "effect on the gap of Ge": {"bare, it has the charge −1 across the gap, as a fixed charge or an ionised acceptor; with the passivant, it is neutral across the gap": ["HSE06", "r²SCAN"], "bare, it has a deep level in the gap; with the passivant, it is neutral across the gap": ["HISS"]}, "lowest_held_charges_as_the_Fermi_level_rises_through_that_gap": {"bare": {"HSE06": ["−1"], "HISS": ["0", "−1"], "TASK": ["−1"], "r²SCAN": ["−1"]}, "passivated": {"HSE06": ["0"], "HISS": ["0"], "r²SCAN": ["0"]}}, "charge_transition_levels_eV": {"bare": {"+1/0": {"HSE06": -0.45, "HISS": -0.37, "TASK": -0.73}, "0/−1": {"HSE06": -0.07, "HISS": 0.2, "TASK": -0.19, "r²SCAN": -0.26}}, "passivated": "No deep level was found."}, "agreement_of_the_functionals": {"spread_of_the_binding_energy_at_mid-gap": "0.24 eV, or 6% of HSE06's binding energy", "all_give_the_reaction_with_the_elements_one_sign": true, "all_give_one_effect_on_the_gap": false}, "bare_at_mid-gap_in_HSE06": [{"charge": "−1", "net_spin_moment_mu_B": 0, "atoms": [{"atom": "Ge2", "bonds_angstrom": {"Ge12": 2.531, "Ge13": 2.533, "Ge1": 2.551}, "bond_angles_degrees": [88.8, 91.6, 94.1], "iao_charge": -0.04, "iao_charge_in_the_clean_stack": 0.09}], "largest_move_of_a_host_atom_angstrom": {"within 5 Å": 0.5, "beyond": 0.03}, "localised_orbitals": [{"eV": -0.39, "spin": "both", "filling": 1.0, "share_on_the_near_atoms": 0.62, "largest_shares": {"Ge2": 0.26, "Ge12": 0.09, "Ge1": 0.06, "Ge17": 0.05}}], "included_correction_for_periodic_images_eV": 0.03}], "passivated_in_HSE06": [{"charge": "0", "net_spin_moment_mu_B": 0, "atoms": [{"atom": "F202", "bonds_angstrom": {"Ge2": 1.732}, "iao_charge": -0.5}, {"atom": "Ge2", "bonds_angstrom": {"F202": 1.732, "Ge12": 2.435, "Ge13": 2.455, "Ge1": 2.477}, "bond_angles_degrees": [102.8, 104.7, 107.9, 109.2, 112.1, 119.3], "iao_charge": 0.59, "iao_charge_in_the_clean_stack": 0.09}], "new_bonds_angstrom": {"Ge2–F202": 1.73}, "largest_move_of_a_host_atom_angstrom": {"within 5 Å": 0.11, "beyond": 0.05}, "included_correction_for_periodic_images_eV": 0.0, "near_atoms_angstrom": {"F202": [0.09, 0.22, -0.83], "Ge2": [-0.09, -0.22, 0.83], "Ge1": [-1.71, -2.09, 0.83], "Ge12": [-0.98, 1.61, 2.17], "Ge13": [1.83, -1.16, 2.04], "O156": [2.49, -0.07, -2.09], "O191": [-1.92, -2.64, -0.85], "O165": [2.39, 2.25, -0.85], "O187": [-1.53, 3.43, -0.51], "Si116": [2.98, 1.47, -2.15], "Ge3": [-2.54, 2.92, 0.85], "O155": [-3.7, 1.82, 0.1], "Ge5": [3.05, -2.79, 0.73], "Si122": [3.35, -1.45, -2.19], "Ge17": [-2.35, 0.22, 3.6], "Ge9": [-3.63, -1.16, 2.02], "Ge18": [0.56, -2.61, 3.56], "Ge10": [-0.81, -3.97, 2.08], "O135": [2.57, 2.22, -3.55]}}], "run_times": ["r²SCAN relaxation in our DFT code, 23 runs (200 to 202 atoms): 65 to 612 s each on 16 vCPUs (AMD EPYC, AMD EPYC 9755, Intel Xeon, Intel Xeon 6975P-C, Intel Xeon Platinum 8488C).", "search of the defect's forms with the learned potential PET-MAD, 5 runs (200 to 202 atoms): 159 to 265 s each on 16 vCPUs (AMD EPYC).", "r²SCAN single point with a search for lower states in our DFT code, 3 runs (200 to 201 atoms): 143 to 627 s each on 16 vCPUs (AMD EPYC, Intel Xeon, Intel Xeon Platinum 8488C).", "r²SCAN rough single points on the proposed forms in our DFT code, 8 runs (200 to 202 atoms): 51 to 226 s each on 16 vCPUs (AMD EPYC, Intel Xeon).", "HSE06 relaxation in our DFT code, 3 runs (200 to 201 atoms): 404 to 1,430 s each on 16 vCPUs (AMD EPYC, Intel Xeon).", "HSE06 single point with a search for lower states in our DFT code (201 atoms): 45 s on one H200.", "HSE06 relaxation in our DFT code, 2 runs (200 to 202 atoms): 596 to 1,139 s each on 32 vCPUs (AMD EPYC, Intel Xeon).", "HSE06 relaxation in our DFT code, 3 runs (200 to 202 atoms): 20 to 27 s each on one H100.", "HSE06 single point with a search for lower states in our DFT code, 6 runs (200 to 202 atoms): 39 to 49 s each on one H100.", "HISS single point with a search for lower states in our DFT code, 3 runs (200 atoms): 1,222 to 2,052 s each on 32 vCPUs (Intel Xeon).", "HISS single point with a search for lower states in our DFT code (201 atoms): 64 s on one H200.", "TASK single point with a search for lower states in our DFT code, 4 runs (200 to 201 atoms): 155 to 1,086 s each on 16 vCPUs (AMD EPYC, Intel Xeon).", "relaxations with a learned potential, and not DFT, 6 runs (201 to 202 atoms): 3 to 6 s each on one shared H100.", "r²SCAN single point with a search for lower states in our DFT code, 3 runs (201 to 202 atoms): 14 to 21 s each on one H100.", "HSE06 single point with a search for lower states in our DFT code (201 atoms): 826 s on 32 vCPUs (AMD EPYC).", "HISS single point with a search for lower states in our DFT code (201 atoms): 70 s on one H100.", "r²SCAN relaxation in our DFT code (201 atoms): 18 s on one H100."]}